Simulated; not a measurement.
{"formula": "YRu2B2", "space_group": "Fddd", "property": "orbital make-up of the electronic states", "method": {"name": "r²SCAN, with Löwdin's projections of the states", "program": "our DFT code", "known_error": "In our tests on 61 crystals, our DFT code and VASP agreed within 0.05 eV on a centre and 1 point on a share nine times in ten, but another choice of orbitals often changes a share by 10 to 60% of itself, and typically moves a centre by 0.1 eV, or by 0.3 for an early metal's d and 0.7 for a metal's p."}, "notes": ["Our DFT code projects the states on free atoms' orbitals, made orthogonal by Löwdin's method, and our own script averages over energy, so counts and shares are approximate.", "A shell's centre is the mean energy of the middle 80% of its filled states, over all its element's atoms, and its marks are the means around their 10% and 90% points. Its count includes its share of the bonds, so a formally empty shell has one too.", "Energies are from the Fermi level, and states are counted down to −12 eV, or −17 for Y 4d and B 2p. A shell may have gaps between its marks, so its centre is a mean and needn't be a level. Weight in a distant band can pull a mark far out, and the centre too.", "Densities of states are of both spins, and are converged to about 5%, except beside narrow peaks and in dips. Those at the Fermi level are averaged over about 0.1 eV, so beside a steep edge they take in its tail.", "The rest of the states lies in shells that aren't named, such as most elements' outer s, or in no orbital, as between the atoms. Most metals' empty p shells aren't projected on, so their neighbours' counts and shares take in part of that weight.", "The d shell of Y is wide enough to take in part of the neighbours' states, so its weight in the filled states and at the Fermi level can be too high."], "caution": "The crystal's structure or ground state is in some doubt; see the notes after the results.", "structure": {"origin_choice": 2, "cell": {"a": 6.611, "b": 8.903, "c": 9.69}, "sites": [["Y", "8a", 0.125, 0.125, 0.125], ["Ru", "16g", 0.125, 0.125, 0.4865], ["B", "16f", 0.125, 0.4359, 0.125]], "relaxed_in": "r²SCAN", "starting_structure": "a calculated one, made by putting other elements into a structure from the Materials Project or the Crystallography Open Database and relaxing it with the learned potential PET-OMat"}, "values": {"filled_shells": {"Y 4d": {"electrons_per_atom": 1.8, "centre_eV": -2.61, "lower_mark_eV": -6.9, "upper_mark_eV": -0.5}, "Ru 4d": {"electrons_per_atom": 7.2, "centre_eV": -2.71, "lower_mark_eV": -5.7, "upper_mark_eV": -0.6}, "B 2p": {"electrons_per_atom": 2.4, "centre_eV": -3.32, "lower_mark_eV": -5.0, "upper_mark_eV": -1.2}}, "states_at_the_fermi_level_per_eV_per_atom": 0.26, "mean_states_per_eV_per_atom_in_ranges_from_the_fermi_level": {"−1.5 to 0 eV": 0.74, "−0.3 to 0 eV": 0.49, "0 to 0.3 eV": 0.25, "0 to 1.5 eV": 0.33}, "shares_at_the_fermi_level_percent": {"Ru 4d": 63, "B 2p": 14, "Y 4d": 13, "the rest": 9}, "states_at_the_fermi_level_per_eV_per_atom_of_its_element": {"Y 4d": 0.18, "Ru 4d": 0.42, "B 2p": 0.094}}, "ground_state": {"method": "r²SCAN", "program": "our DFT code", "energy_above_hull_meV_per_atom": 0, "magnetic_order": "none"}, "notes_on_the_results": {"notes": ["Within 1.5 eV of the Fermi level the density of states, per eV and atom and averaged over about 0.1 eV, is highest (1.04) at −0.70 eV. Within 1.5 eV of the Fermi level it is lowest (0.22) at +0.55 eV.", "The remaining notes are on the crystal's structure and ground state.", "Learned potentials relaxed some other structures of this formula and put them higher, and DFT didn't calculate them, so one may still be lower."]}, "run_times": {"this_property": ["Our DFT code, r²SCAN single point with density of states (10 atoms, 8×8×8 k-mesh, 14×14×14 k-mesh for the density of states): 22 s on 16 vCPUs (AMD EPYC)."]}}